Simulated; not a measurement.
{"formula": "VSbS4", "space_group": "C2/m", "property": "magnetic ground state among collinear orders", "method": {"name": "r²SCAN+rVV10", "program": "dft", "known_error": "On insulators without a U in our tests, it told rightly whether a magnet has a net moment or is an antiferromagnet in 124 of 135, missed measured ordered moments by 0.4 μB on average, and gave an order to 9 of 22 that really have none. Its competing phases and elements may have used any of our builds. Put on one zero, their energies agreed within 0.13 meV per atom in nine of ten, but about one magnetic run in fifty ended in another state."}, "notes": ["The moments are spins alone, and a site's is that within a sphere whose radius is about 0.4 of its atom's shortest bond.", "A label such as S1 counts that element's sites, in the structure's order.", "The values with spin–orbit coupling rest on a further run, with no atom moved and the spins started along c. All the others leave it out.", "Without a U, the gap in r²SCAN+rVV10 of a compound with moments on an open d shell can be several times too narrow."], "caution": "Some of these results are doubtful; see the notes after them.", "structure": {"cell": {"a": 13.086, "b": 3.503, "c": 6.252, "beta": 117.8}, "sites": [["V", "2a", 0, 0, 0], ["Sb", "2d", 0, 0.5, 0.5], ["S", "4i", 0.1236, 0, 0.8055], ["S", "4i", 0.3832, 0, 0.7258]], "relaxed_in": "r²SCAN+rVV10", "starting_structure": "a calculated one from the Alexandria database"}, "values": {"magnetic_order": "antiferromagnetic", "kind_of_order_is_decided_in_this_method": true, "net_moment_μB_per_formula_unit": 0.0, "site_moments_μB": {"V": [1.48, -1.48], "S1": [0.08, -0.08]}, "with_spin_orbit": {"sizes_of_spin_moments_μB": {"V": 1.48}}, "without_it_on_the_same_k_points": {"sizes_of_spin_moments_μB": {"V": 1.48}}, "list_of_orders": [{"order": "the ground state's order (spins opposed in all of the V–V pairs at 3.49 Å, all at 6.25 Å and half at 6.79 Å)", "energy_meV_per_magnetic_atom": -94}, {"order": "spins opposed in none of the V–V pairs at 3.49 Å, all at 6.25 Å and none at 6.79 Å", "energy_meV_per_magnetic_atom": -86}, {"order": "spins opposed in none of the V–V pairs at 3.49 Å, all at 6.25 Å and all at 6.79 Å", "energy_meV_per_magnetic_atom": -84}, {"order": "spins opposed in all of the V–V pairs at 3.49 Å, none at 6.25 Å and half at 6.79 Å", "energy_meV_per_magnetic_atom": -59}, {"order": "parallel spins", "energy_meV_per_magnetic_atom": 0}]}, "ground_state": {"method": "r²SCAN+rVV10", "program": "dft", "energy_above_hull_meV_per_atom": 23}, "notes_on_the_results": {"notes": ["By their coarse meshes of k-points, the list's energies can be several meV off.", "Spins are opposed in all of the V–V pairs at 3.50 Å. The spins form alternating (1 1 −1) layers, 3.1 Å apart.", "This is the lowest state found from 13 collinear starts. The list's distances and energies, per V, are from rougher runs with fewer k-points, on the structure relaxed from parallel spins. With the two compared states relaxed and with the full k-points, this state lies 96 meV per V below parallel spins. The list leaves out further states, from −18.2 up. In the list, the state at 0 is a metal."]}}